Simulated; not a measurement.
{"formula": "Cs2KLaCl6", "space_group": "P2_1/c", "property": "band gap", "method": {"name": "HSE06, without phonons or spin–orbit coupling, but for the values that name the coupling", "program": "dft"}, "notes": ["HSE06's band edges were sought on its k-mesh, at points where the ground state's bands lie at or near their edges, and where its own levels pointed to a narrower gap. So a place that symmetry doesn't fix is usually taken from those bands, and is only rough.", "Coordinates of k are in the reciprocal axes of the conventional cell."], "values": {"band_gap_eV": 6.79, "gap_type": "indirect", "valence_top_at": "near k = (0, 0.42, 0)", "conduction_bottom_at": "Γ", "least_direct_gap_eV": 6.85, "least_direct_gap_at": "Γ", "band_gap_with_spin_orbit_eV": 6.72}, "structure": {"cell": {"a": 7.744, "b": 8.177, "c": 13.631, "beta": 124.06}, "sites": [["Cs", "4e", 0.2304, 0.0631, 0.7505], ["K", "2a", 0, 0, 0], ["La", "2d", 0.5, 0, 0.5], ["Cl", "4e", 0.1664, 0.1867, 0.4609], ["Cl", "4e", 0.2745, 0.7135, 0.4588], ["Cl", "4e", 0.339, 0.0189, 0.2602]], "relaxed_in": "r²SCAN+rVV10", "starting_structure": "a calculated one from the Alexandria database"}, "ground_state": {"method": "r²SCAN+rVV10", "program": "dft", "energy_above_hull_meV_per_atom": 26, "band_gap_eV": 5.46, "magnetic_order": "none"}, "notes_on_the_results": {"notes": ["The gap with spin–orbit coupling is HSE06's, less the 0.07 eV that the coupling takes from the gap in r²SCAN on this structure."], "on_the_method": {"known_error": "In our tests on 19 halides to which it gave over 6 eV, HSE06 was 2 eV narrower than the measured gap on average."}}, "run_times": {"this_property": ["HSE06 single point with band energies (20 atoms, 8 k-points, bands at 6 k-points): 31 s on 32 vCPUs (Intel Xeon).", "r²SCAN single point (20 atoms, 18 k-points): 12 s on 4 vCPUs (AMD EPYC).", "r²SCAN single point (20 atoms, 60 k-points): 7 s on 16 vCPUs (AMD EPYC).", "r²SCAN single point with band energies, 3 runs (20 atoms, 18 k-points): from 6 s (bands at 10 k-points) to 24 s (bands at 51 k-points) on 16 vCPUs (AMD EPYC), summing to 46 s.", "r²SCAN+SOC single point with band energies (20 atoms, 18 k-points, with a search for the band edges over many further k-points): 19 s on 16 vCPUs (AMD EPYC).", "Together these used 37 vCPU-minutes.", "Of these, the runs added for a study of the band edges with spin–orbit coupling (methods run: r²SCAN, r²SCAN+SOC) used 20 vCPU-minutes.", "A calculation may also rest on runs that weren't added for it."]}}